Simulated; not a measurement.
{"title": "H* + H* → H₂(g), at neighbouring atoms of two dimers in one row (Si–H and Ge–H) on Si₀.₅Ge₀.₅(001)-2×1, strained to the lattice of Si (−2.0%)", "sort": "recombinative desorption", "process": "epitaxy on Si₀.₅Ge₀.₅ from the vapour, or its doping, pretreatment or contamination", "equation": "H* + H* → H₂(g)", "surface": "Si₀.₅Ge₀.₅(001)-2×1, strained to the lattice of Si (−2.0%): rows of dimers, eight to a cell. It is clean but for the reacting site. The site is neighbouring atoms of two dimers in one row (Si and Ge), which each bear H. In the equation, * marks a group on the surface.", "series": [{"series": "recombinative desorption, as the crystal changes (reaction: H* + H* → H₂(g); face: (001)-2×1; cover of the other sites: none; strain: that of growth on Si; at neighbouring atoms of two dimers in one row (Si–H and Ge–H))", "what_changes": "the crystal", "here": "Si₀.₅Ge₀.₅"}, {"series": "recombinative desorption, as the site's atoms change (reaction: H* + H* → H₂(g); crystal: Si₀.₅Ge₀.₅; face: (001)-2×1; cover of the other sites: none; site: neighbouring atoms of two dimers in one row; strain: that of growth on Si)", "what_changes": "the site's atoms", "here": "at neighbouring atoms of two dimers in one row (Si–H and Ge–H)"}, {"series": "recombinative desorption, as the site changes (reaction: H* + H* → H₂(g); crystal: Si₀.₅Ge₀.₅; face: (001)-2×1; cover of the other sites: none; site's atoms: Si and Ge; strain: that of growth on Si)", "what_changes": "the site", "here": "at neighbouring atoms of two dimers in one row (Si–H and Ge–H)"}, {"series": "recombinative desorption, as the reaction changes (crystal: Si₀.₅Ge₀.₅; face: (001)-2×1; cover of the other sites: none; site: neighbouring atoms of two dimers in one row; site's atoms: Si and Ge; strain: that of growth on Si)", "what_changes": "the reaction", "here": "H* + H* → H₂(g), at neighbouring atoms of two dimers in one row (Si–H and Ge–H)"}, {"series": "recombinative desorption, as the cover of the other sites changes (reaction: H* + H* → H₂(g); crystal: Si₀.₅Ge₀.₅; face: (001)-2×1; strain: that of growth on Si; at neighbouring atoms of two dimers in one row (Si–H and Ge–H))", "what_changes": "the cover of the other sites", "here": "none"}], "method": {"slab": "The slab has 7 atomic layers, and was built, before its strain, at the weighted mean of the r²SCAN+rVV10 lattice constants of Si and Ge. Its atoms are in one fixed random arrangement, apart from the site's, and other arrangements would give other values. Its lowest two layers are held, as is the underside's ending of H. The top's reconstruction and cover were chosen, and weren't tested against others. For this record DFT relaxed all but the 64 held atoms of the slab's 146 (Ge₅₇Si₅₅H₃₄), in a periodic cell of 15.37 by 15.37 Å at 90° (2.36 nm²) that is 25 Å high.", "dft": "Plane-wave PAW DFT in our DFT code, with a cutoff of 510 eV (around which the plane waves fade out), the single k-point (0.25, 0.25), Gaussian smearing of 0.02 eV and a dipole correction. Each gas is one molecule in a box, at the same cutoff. Structures were converged on r²SCAN+rVV10's own forces, to 0.03 eV/Å unless a doubt says otherwise, by our optimiser, in which a learned potential only chooses the next point. Each energy is then a single point with a search for lower electronic states, magnetic ones included. The values in HSE06-D3(BJ), rev-vdW-DF2 and RPBE are such single points on r²SCAN+rVV10's structures, and not those methods' own minima or saddles. RPBE has no dispersion term, so can put a state that dispersion binds, as it does a large adsorbed molecule, far too high.", "search": "Paths were searched with the potential PET-MAD (PET-MAD-S 1.6, learned from r²SCAN without spin), with D3(BJ) added. From 1 choice of reacting atoms it relaxed 95 poses with the bonds half made, tried to climb from 1 of them to saddles, and drove the bonds from 10 other starts, and found 11 paths, repeats included. One of the lowest paths was then tried in DFT. Each saddle has a negative curvature in DFT, and was followed down on both sides. A lower path, or another reaction altogether, may exist.", "zero_point_terms": "They are harmonic, from the vibrations of 9 atoms at and around the reacting bonds, with all the others held. Each is for r²SCAN+rVV10's own states, and needn't suit a method whose value is between others.", "warnings": "The optimiser's points go through the program's interface for dynamics, which can warn of a trajectory's energy whenever the search jumps to an unrelated structure. A real change of electronic state at a given structure shows against its single point, and is then listed as a doubt."}, "known_errors": ["This sort of step missed our check against measurements. Against 6 measured barriers to the desorption of H₂ from Si, Ge and diamond, and of HCl and HBr from Ge, with zero-point terms added and the lowest of our mechanisms for each, r²SCAN+rVV10 was off by 0.33 eV on average (15% of their mean size), and too high in 4. On the same structures the error was 0.34 eV (15%) in HSE06-D3(BJ), 0.43 eV (19%) in rev-vdW-DF2, 0.49 eV (21%) in RPBE. Of 8 differences over 0.3 eV between those cases, r²SCAN+rVV10 had the right sign in 8, and was off by 0.63 eV (39%) on average. Most of the references rest on desorption peaks with an assumed prefactor, and are uncertain by about 15%. The largest misses, on diamond, are each for one mechanism. ", "In 94 random steps of this kind, a second search with two to four times the tries found a path more than 0.1 eV lower, or one with no barrier, in 6, where barriers averaged 1.0 eV. Six slower ones hadn't ended, and neither search can find a mechanism that wasn't among its routes.", "On our structures, mostly of non-metals, VASP's single points repeated 133 of r²SCAN+rVV10's barriers to 0.008 eV on average (1% of their mean size), and 159 reaction energies to 0.012 eV (1%). A finer k-mesh moved such values by under 0.01 eV on average (under 1%), and by 0.17 eV at most.", "Energies are electronic ones, extrapolated to no smearing, with no zero-point, thermal or entropy terms and no spin–orbit coupling. They hold for this slab and coverage, and the slab's size wasn't varied for this case."], "doubts": ["Some of these results are doubtful; see the notes after them."], "reacting_bonds": {"site_and_mechanism": "the two groups join and leave", "bonds_to_form": ["H145–H146"], "bonds_to_break": ["Si11–H145", "Ge15–H146"]}, "outcome": "One saddle was found on the path.", "values": [{"quantity": "barrier", "definition": "The energy of the saddle less that of the surface before the step. The path itself starts 0.48 eV above the latter, and no barrier between those two was calculated.", "eV": {"r²SCAN+rVV10": 2.36, "HSE06-D3(BJ)": 2.51, "rev-vdW-DF2": 1.79, "RPBE": 1.78}, "agreement": "The slab's 3 methods with dispersion span 0.72 eV, or 31% of r²SCAN+rVV10's value.", "zero_point_term_to_add_eV": {"r²SCAN+rVV10": -0.1}}, {"quantity": "reverse barrier", "definition": "The energy of the saddle less that of the path's end.", "eV": {"r²SCAN+rVV10": 0.8, "HSE06-D3(BJ)": 1.0, "rev-vdW-DF2": 0.58, "RPBE": 0.63}, "agreement": "The slab's 3 methods with dispersion span 0.42 eV, or 53% of r²SCAN+rVV10's value.", "zero_point_term_to_add_eV": {"r²SCAN+rVV10": -0.01}}, {"quantity": "reaction energy", "definition": "The energy of the products apart less that of the surface before the step. It's negative where the step releases energy. The surface after is the lowest of 3 relaxed forms.", "eV": {"r²SCAN+rVV10": 1.34, "HSE06-D3(BJ)": 1.28, "rev-vdW-DF2": 1.01, "RPBE": 0.82}, "agreement": "The slab's 3 methods with dispersion agree on the sign, and span 0.33 eV, or 25% of r²SCAN+rVV10's value. RPBE, without dispersion, has the same sign as r²SCAN+rVV10.", "zero_point_term_to_add_eV": {"r²SCAN+rVV10": -0.15}}, {"quantity": "reaction energy before anything leaves", "definition": "The energy of the path's end less that of the surface before the step.", "eV": null, "withheld_because": ["At the path's end three neighbouring dimers tilt alike, unlike those of the surface after the step."]}, {"quantity": "desorption energy of what leaves", "definition": "The energy of the products apart less that of the path's end. It includes the surface's relaxation afterwards, and no barrier to it was searched for.", "eV": null, "withheld_because": ["At the path's end three neighbouring dimers tilt alike, unlike those of the surface after the step."]}], "rate_constants": {"about": "log₁₀ of rates in s⁻¹ over one saddle at one site, by harmonic transition-state theory. Each takes its method's energies, and r²SCAN+rVV10's quantum vibrations of the atoms that the zero-point terms cover, with those under 50 cm⁻¹ raised to that. The spread is that of the methods with dispersion. It isn't the whole error, since tunnelling, other paths, anharmonic motion and the other atoms' entropy are left out. None is given where a barrier is too low for the theory, or from a molecule that the method binds by under 3kT. They haven't been checked against measurements, and aren't rates of growth or etching.", "tables": [{"of": "From the surface before the step over the saddle.", "rates": [{"celsius": 400, "log10_per_second": {"r²SCAN+rVV10": -3.1, "HSE06-D3(BJ)": -4.3, "rev-vdW-DF2": 1.1, "RPBE": 1.2}, "spread_in_decades": 5.4}, {"celsius": 600, "log10_per_second": {"r²SCAN+rVV10": 0.8, "HSE06-D3(BJ)": 0.0, "rev-vdW-DF2": 4.1, "RPBE": 4.2}, "spread_in_decades": 4.1}, {"celsius": 800, "log10_per_second": {"r²SCAN+rVV10": 3.3, "HSE06-D3(BJ)": 2.6, "rev-vdW-DF2": 6.0, "RPBE": 6.1}, "spread_in_decades": 3.4}, {"celsius": 1000, "log10_per_second": {"r²SCAN+rVV10": 5.1, "HSE06-D3(BJ)": 4.5, "rev-vdW-DF2": 7.3, "RPBE": 7.4}, "spread_in_decades": 2.8}]}]}, "notes": ["Some of this surface's bare mixed dimers have Si up, as a row's tilts were started alternating. ", "HSE06-D3(BJ)'s values are less sure, since the program warned of the surface before the step, the saddle, the path's end and the surface after the step (dispersion reference change, gap may close)."], "states": {"about": "All of these are r²SCAN+rVV10's, unless a key names another method. An atom's number is its place in the cell, and a bonded neighbour is any atom within about 1.3 times the sum of the covalent radii, which at a saddle can be a mere contact. Energies count from the surface before the step, with any arriving gas far away. An imaginary wavenumber is from DFT's curvature along a direction that the optimiser's model gave, so its size is a lower limit. Stiff vibrations are the harmonic ones above 1300 cm⁻¹, of the atoms around the reacting bonds alone. Bader's charges are left out where their basins were doubtful, and on a slab with covalent bonds between like atoms, where their signs can mislead. Löwdin's are on another scale, and are too positive by the electrons that their orbitals miss, as their mean shows. A slab's gap and edges are those of the whole thin slab at its k-points, surface states and underside included, so they aren't the material's own. Those points omit Γ, so they can overstate even the slab's gap, and serve only to compare states. Where a molecule has no bound empty level, its LUMO is a state of its box. The dipole is the whole cell's, and is positive where its positive end is on top.", "in_order": [{"state": "the surface before the step", "is": "a minimum", "energy_eV": 0.0, "lengths_Å": {"H145–H146": 3.74, "Si11–H145": 1.49, "Ge15–H146": 1.54}, "stiff_vibrations_per_cm": [2041, 2174], "bonded_neighbours_Å": {"Si11": "H145 1.49, Si27 2.33, Ge23 2.37, Ge12 2.43", "Ge15": "H146 1.54, Si27 2.38, Si31 2.39, Ge16 2.57", "H145": "Si11 1.49", "H146": "Ge15 1.54"}, "loewdin_charges_e": {"Si11": 0.21, "Ge15": 0.02, "H145": -0.03, "H146": -0.02, "mean of all atoms": 0.03}, "gap_eV": {"r²SCAN+rVV10": 0.77, "HSE06-D3(BJ)": 1.14}, "band_edges_from_the_vacuum_eV": {"r²SCAN+rVV10": {"highest_filled": -5.21, "lowest_empty": -4.44}, "HSE06-D3(BJ)": {"highest_filled": -5.35, "lowest_empty": -4.2}}, "dipole_e_Å": -0.18}, {"state": "the path's start", "is": "a minimum", "energy_eV": 0.48, "lengths_Å": {"H145–H146": 3.67, "Si11–H145": 1.49, "Ge15–H146": 1.54}}, {"state": "the saddle", "is": "a saddle", "energy_eV": 2.36, "lengths_Å": {"H145–H146": 0.85, "Si11–H145": 2.03, "Ge15–H146": 2.11}, "angles_deg": {"Si11–H145–H146": 130, "Ge15–H146–H145": 131}, "imaginary_wavenumber_per_cm": 291, "stiff_vibrations_per_cm": [2484], "bonded_neighbours_Å": {"Si11": "Si27 2.33, Ge23 2.41, Ge12 2.46", "Ge15": "Si27 2.38, Si31 2.40, Ge16 2.56", "H145": "H146 0.85", "H146": "H145 0.85"}, "loewdin_charges_e": {"Si11": 0.14, "Ge15": -0.01, "H145": 0.01, "H146": 0.03, "mean of all atoms": 0.03}, "gap_eV": {"r²SCAN+rVV10": 0.3, "HSE06-D3(BJ)": 0.47}, "dipole_e_Å": -0.26}, {"state": "the path's end", "is": "a minimum", "energy_eV": 1.56, "lengths_Å": {"H145–H146": 0.75, "Si11–H145": 4.98, "Ge15–H146": 2.97}, "stiff_vibrations_per_cm": [4347], "bonded_neighbours_Å": {"Si11": "Si27 2.32, Ge23 2.35, Ge12 2.38", "Ge15": "Si27 2.37, Si31 2.37, Ge16 2.49", "H145": "H146 0.75", "H146": "H145 0.75"}, "loewdin_charges_e": {"Si11": 0.28, "Ge15": 0.19, "H145": 0.04, "H146": 0.04, "mean of all atoms": 0.03}, "gap_eV": {"r²SCAN+rVV10": 0.69, "HSE06-D3(BJ)": 1.07}, "dipole_e_Å": -0.19}, {"state": "the surface after the step", "is": "a minimum", "bonded_neighbours_Å": {"Si11": "Si27 2.32, Ge23 2.35, Ge12 2.44", "Ge15": "Si31 2.46, Si27 2.47, Ge16 2.50"}, "loewdin_charges_e": {"Si11": 0.27, "Ge15": -0.14, "mean of all atoms": 0.03}, "gap_eV": {"r²SCAN+rVV10": 0.78, "HSE06-D3(BJ)": 1.16}, "band_edges_from_the_vacuum_eV": {"r²SCAN+rVV10": {"highest_filled": -5.24, "lowest_empty": -4.46}, "HSE06-D3(BJ)": {"highest_filled": -5.38, "lowest_empty": -4.22}}, "dipole_e_Å": -0.2}, {"state": "the leaving gas", "is": "a molecule of H₂", "lengths_Å": {"H145–H146": 0.74}, "stiff_vibrations_per_cm": [4431], "bonded_neighbours_Å": {"H145": "H146 0.74", "H146": "H145 0.74"}, "loewdin_charges_e": {"H145": 0.04, "H146": 0.04, "mean of all atoms": 0.04}, "homo_lumo_gap_eV": {"r²SCAN+rVV10": 10.91, "HSE06-D3(BJ)": 11.48}}]}, "structures": {"about": "Positions in Å of the reacting groups and the atoms that hold them, with the vacuum along +z. The slab is periodic in its plane, so two bonded atoms may be printed a cell apart. The minima and saddles are r²SCAN+rVV10's.", "the path's start": "Si11 8.55 7.79 15.40; Ge12 11.00 7.86 15.87; Ge15 8.50 11.52 15.37; Ge16 11.00 11.46 15.82; Ge23 7.81 5.88 14.13; Si27 7.89 9.61 14.04; Si31 7.87 13.44 14.08; H145 7.75 7.82 16.66; H146 7.69 11.49 16.68", "the saddle": "Si11 8.66 7.87 15.24; Ge12 11.05 7.87 15.81; Ge15 8.53 11.41 15.31; Ge16 11.04 11.51 15.82; Ge23 7.81 5.88 14.18; Si27 7.82 9.61 13.93; Si31 7.87 13.39 14.12; H145 8.03 9.10 16.71; H146 8.01 9.95 16.75", "the path's end": "Si11 8.89 7.74 14.89; Ge12 11.13 7.76 15.72; Ge15 8.80 11.57 14.93; Ge16 11.17 11.52 15.71; Ge23 7.76 5.80 14.19; Si27 7.82 9.61 14.01; Si31 7.85 13.56 14.05; H145 7.19 11.68 17.43; H146 7.29 12.41 17.33"}, "notes_on_the_results": {"doubts": ["The path's start lies 0.48 eV above the surface before the step. No path up to it was converged, so a higher saddle may lie there.", "The products apart lie below the path's end, so the surface or the molecule has rearranged, and the desorption energy is no plain binding energy."]}, "run_times": ["relaxations with the learned potential PET-MAD and D3(BJ) (146 atoms): 82 s on 8 vCPUs (AMD EPYC).", "r²SCAN+rVV10 relaxation in our DFT code, with the learned potential PET-MAD choosing the steps, 10 runs (144 to 148 atoms): 74 to 494 s each on 16 vCPUs (AMD EPYC, Intel Xeon).", "r²SCAN+rVV10 single point in our DFT code, with a search for lower electronic states, 12 runs (144 to 146 atoms): 252 to 693 s each on 16 vCPUs (AMD EPYC, Intel Xeon).", "search for the step's paths with the learned potential PET-MAD and D3(BJ) (146 atoms): 650 s on 16 vCPUs (AMD EPYC).", "r²SCAN+rVV10 search for saddles and their ends in our DFT code, with the learned potential PET-MAD choosing the steps (146 atoms): 3,246 s on 16 vCPUs (AMD EPYC).", "r²SCAN+rVV10 relaxation of a molecule in our DFT code, with the learned potential PET-MAD choosing the steps (2 atoms): 21 s on 8 vCPUs (Intel Xeon).", "r²SCAN+rVV10 single point of a molecule in our DFT code, with a search for lower electronic states (2 atoms): 17 s on 8 vCPUs (Intel Xeon).", "rev-vdW-DF2 single point of a molecule in our DFT code, with a search for lower electronic states (2 atoms): 17 s on 8 vCPUs (Intel Xeon).", "RPBE single point of a molecule in our DFT code, with a search for lower electronic states (2 atoms): 18 s on 8 vCPUs (Intel Xeon).", "HSE06-D3(BJ) single point of a molecule in our DFT code, with a search for lower electronic states (2 atoms): 26 s on 8 vCPUs (Intel Xeon).", "rev-vdW-DF2 single point in our DFT code, with a search for lower electronic states (146 atoms): 165 s on 16 vCPUs (AMD EPYC).", "RPBE single point in our DFT code, with a search for lower electronic states (146 atoms): 112 s on 16 vCPUs (AMD EPYC).", "HSE06-D3(BJ) single point in our DFT code, with a search for lower electronic states (146 atoms): 30 s on one H200.", "rev-vdW-DF2 single points on 3 structures in our DFT code, with a search for lower electronic states (146 atoms): 440 s on 16 vCPUs (Intel Xeon).", "RPBE single points on 3 structures in our DFT code, with a search for lower electronic states (146 atoms): 463 s on 16 vCPUs (AMD EPYC).", "HSE06-D3(BJ) single points on 3 structures in our DFT code, with a search for lower electronic states (146 atoms): 149 s on one H200.", "r²SCAN+rVV10 force constants by finite differences in our DFT code, 4 runs (144 to 146 atoms): 928 to 1,198 s each on 16 vCPUs (AMD EPYC).", "r²SCAN+rVV10 force constants by finite differences in our DFT code (2 atoms): 36 s on 8 vCPUs (Intel Xeon)."]}